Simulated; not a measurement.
{"compound": "Cr(C9H21OSi)4", "formula": "C36H84CrO4Si4", "g_per_mol": 745.4, "ligands_with_charges_guessed_from_their_bond_lengths": {"C9H21OSi": "CC(C)(C)[Si](C)([O-])C(C)(C)C, bound by 1 O"}, "crystal": "The start is a measured structure (at 296 K, Michael P. Marshak and Daniel G. Nocera, 2013, doi:10.1021/ic3023612; COD 4333731). Some of its sites were disordered, and only one of each was kept. As it's used here, it's in C2/c and is made of molecules, with 2 C36H84CrO4Si4 in a primitive cell.", "method": "Plane-wave PAW DFT in VASP 6.6.1, at 520 eV, without spin–orbit coupling. rev-vdW-DF2 relaxed the crystal, with its cell and in its starting symmetry unless a mode at Γ proved clearly unstable, and the free molecule. r²SCAN-D4, r²SCAN+rVV10 and, in all but the dearest crystals, PBE0-D4 are single points on those structures. The compound is taken to stay this crystal and to evaporate whole: melting, other crystal forms, the loss of a ligand and decomposition weren't calculated, so a value doesn't show that it can be sublimed. Each molecule is in a cube that keeps it over 9 Å from its images, with a dipole correction. The crystal's k-mesh is 2×2×1 for its energies, in a primitive cell of 10.8×12.5×19.0 Å, and repeats over at least 10.5 Å for its relaxation. PBE0's exact exchange is cut off at 7 Å in both phases. No larger or smaller molecule was tried in the vapour. Its vibrations weren't calculated, so it has no vapour pressure, and the crystal's stability is untested.", "known_errors": ["In a check against measurements, rev-vdW-DF2 met our marks for enthalpies and temperatures, but missed our mark for changes between like compounds. They're mostly halides, carbonyls, cyclopentadienyls and β-diketonates, with no amide or alkoxide. Some vibrations, single points and gases' shapes were redone after its first scores.", "On 69 measured crystals the enthalpy's mean error was 13% in rev-vdW-DF2, 13% in r²SCAN-D4, 19% in r²SCAN+rVV10 and 11% in PBE0-D4, with biases of +8%, +3%, +17% and +3%. Part of that is the measurements', as two of one compound differ by 13% on average, in the 39 that have several. In rev-vdW-DF2 the change between 92 like pairs was off by 14 kJ/mol (81% of its mean size), with the right sign in 40 of the 53 changes of 10 kJ/mol or more.", "On 29, the kelvins at which a measured pressure is reached were off by 8%, 12%, 8% and 12%, in that order of methods, and the pressures by a mean 1.0, 1.6, 1.0 and 1.7 powers of ten. For the 16 metal-organics, hypothetical packings included, log10 of the calculated pressure over the measured one averaged +1.2, +1.9, +0.1 and +2.4, and 9 M(acac)3's entropies of sublimation were 12 to 20% too high, which r²SCAN+rVV10's high enthalpies offset.", "Hypothetical packings were off by 24% in 25 enthalpies and 15% in 6 temperatures, in rev-vdW-DF2. The worst temperature, ZrBr4's, was off by -44%.", "A second DFT program, our DFT code, repeated 44 early crystals' static energies on the same structures. It differed by a mean 1.5% in r²SCAN+rVV10, but was always lower in rev-vdW-DF2: by 4 to 7% for compounds with carbon, and by up to 18% for halides.", "In small crystals, 680 eV (six tested) or finer grids (five) moved the static energies by 0.6% at most. Another 3 Å on the least vacuum and the mesh's least repeat (eleven) moved them by up to 0.3%, or 2% in SbI3. A larger cell for the vibrations moved six crystals' entropies by up to 1.6%, and their lowest optical modes by up to 7%, but in 39 whose first cell had forces of over 0.04 eV/Å it moved the entropy by up to 6%, and in 17 of those a low mode by 10 to 58%. ", "For a random 30 early molecules of over 35 atoms, a longer search of the gas's shapes, from another seed, gained at most 0.6 kJ/mol (0.3% of the static energy). "], "spin": {"net_unpaired_electrons": "2", "about": "The lowest that was found in r²SCAN, for the molecule in its starting shape. It's held in both phases, with the crystal's molecules parallel.", "others_in_kJ_per_mol_above_it": {"0": 153, "4": 312}}, "sublimation": [{"change": "Cr(C9H21OSi)4, crystal → Cr(C9H21OSi)4, gas", "static_energy_kJ_per_mol": {"rev-vdW-DF2": 188.1, "r²SCAN-D4": 159.4, "r²SCAN+rVV10": 192.4, "PBE0-D4": 146.5, "range": "45.9 kJ/mol, 27% of their mean size"}, "enthalpy_at_298_K_kJ_per_mol_guessed_as_2RT_less": {"rev-vdW-DF2": 183.1, "r²SCAN-D4": 154.5, "r²SCAN+rVV10": 187.4, "PBE0-D4": 141.5, "range": "45.9 kJ/mol, 28% of their mean size"}}], "parts_of_the_first_static_energy_kJ_per_mol": {"parting_the_rigid_molecules_in_rev-vdW-DF2": 196.9, "their_relaxing_in_the_gas_in_rev-vdW-DF2": -8.8, "the_D4_term_of_r²SCAN-D4": 126.7, "the_D4_term_of_PBE0-D4": 190.4}, "in_rev-vdW-DF2": {"mean_bonds_Å": {"measured": {"Cr–O": 1.764}, "relaxed_crystal": {"Cr–O": 1.776}, "gas": {"Cr–O": 1.773}}, "crystal": {"density_g_per_cm3": 1.117, "short_contacts_between_molecules_Å": {"H···H": 2.19, "C···H": 2.81, "C···C": 3.71}, "space_group": "C2/c", "hall_symbol": "-C 2yc", "cell_Å_and_degrees": [22.532, 10.826, 20.691, 90.0, 118.547, 90.0], "fractional_sites": "Cr 0.0000 0.2865 0.2500; Si 0.0789 0.4737 0.3919; Si 0.1056 0.0985 0.2299; O 0.0623 0.3785 0.3211; O 0.0408 0.1939 0.2121; C 0.7218 0.0208 0.4435; C 0.1378 0.6235 0.3272; C 0.1515 0.6971 0.4476; C 0.1436 0.2633 0.4816; C 0.0297 0.3211 0.4644; C 0.1303 0.4479 0.5474; C 0.5816 0.5302 0.0834; C 0.6197 0.3650 0.1789; C 0.0022 0.9469 0.1257; C 0.6617 0.7943 0.1824; C 0.7391 0.6167 0.2484; C 0.7052 0.7661 0.3172; C 0.0018 0.5709 0.3675; C 0.1288 0.0105 0.3173; C 0.1514 0.5812 0.4041; C 0.0977 0.3728 0.4756; C 0.5760 0.4822 0.1503; C 0.6810 0.6976 0.2436; H 0.2374 0.4992 0.5015; H 0.7599 0.0854 0.4433; H 0.7245 0.9352 0.4164; H 0.0882 0.6693 0.2967; H 0.1391 0.5461 0.2933; H 0.6768 0.1911 0.3328; H 0.1628 0.6756 0.5044; H 0.1030 0.7469 0.4207; H 0.1908 0.7619 0.4508; H 0.1936 0.2932 0.4903; H 0.1204 0.2061 0.4314; H 0.1517 0.2036 0.5285; H 0.0386 0.2584 0.5104; H 0.0035 0.2683 0.4128; H 0.9955 0.3949 0.4633; H 0.1344 0.3903 0.5936; H 0.1002 0.5300 0.5448; H 0.1816 0.4795 0.5619; H 0.6344 0.5488 0.0968; H 0.5522 0.6152 0.0603; H 0.5620 0.4598 0.0394; H 0.6135 0.3194 0.2229; H 0.6046 0.2975 0.1336; H 0.6738 0.3844 0.2002; H 0.9853 0.8751 0.0825; H 0.9678 0.0264 0.1034; H 0.9963 0.9086 0.1718; H 0.7063 0.8516 0.1938; H 0.6219 0.8570 0.1795; H 0.6438 0.7526 0.1277; H 0.7266 0.5709 0.1958; H 0.7537 0.5447 0.2910; H 0.7843 0.6742 0.2632; H 0.7246 0.7021 0.3644; H 0.6642 0.8209 0.3176; H 0.7470 0.8298 0.3265; H 0.9950 0.6410 0.3259; H 0.0052 0.6199 0.4158; H 0.9557 0.5137 0.3446; H 0.1329 0.0726 0.3614; H 0.0910 0.9393 0.3093; H 0.6779 0.4633 0.3371"}, "gas": {"Cr(C9H21OSi)4": {"search": "The learned potential OrbMol-v2 relaxed 56 shaken starts, with any groups turned, and no other isomer tried. DFT relaxed the shape that it has in the crystal's start, and the potential's lowest. The second ended lower, by 3.3 kJ/mol.", "ligand_atoms_at_bonding_distance": "Cr has 4 O", "dipole_D_in_r²SCAN": 0.32, "structure_Å": "Cr 0.011 -0.011 -0.017; Si -1.971 -1.817 1.870; Si 1.774 1.890 2.041; Si 1.989 -1.895 -1.811; Si -1.661 1.950 -2.167; O -0.779 -1.390 0.769; O 0.508 1.198 1.187; O 1.463 -0.655 -0.809; O -1.096 0.711 -1.192; C -1.017 -4.375 2.883; C 0.260 -2.330 3.514; C -1.983 -2.769 4.538; C -2.747 -3.748 -0.093; C -4.027 -1.612 -0.004; C -4.398 -3.340 1.764; C -0.304 3.390 3.335; C 0.661 1.475 4.599; C 1.987 3.568 4.348; C 2.859 2.495 -0.462; C 4.046 3.530 1.467; C 1.838 4.449 0.705; C 4.624 -0.814 -2.203; C 3.626 -2.058 -4.140; C 2.758 0.197 -3.525; C 3.377 -2.774 0.526; C 3.471 -4.335 -1.438; C 1.348 -4.054 -0.153; C -3.234 2.039 -4.568; C -3.109 -0.186 -3.413; C -1.121 0.712 -4.622; C -4.245 2.181 -0.922; C -2.306 3.254 0.223; C -3.252 4.299 -1.835; C -2.674 -0.247 2.634; C 3.012 0.551 2.504; C 0.559 -2.527 -2.861; C -0.249 3.095 -2.653; C -1.150 -2.886 3.245; C -3.341 -2.691 0.854; C 0.997 2.629 3.638; C 2.658 3.165 0.907; C 3.320 -1.120 -2.958; C 2.598 -3.322 -0.680; C -2.332 1.097 -3.752; C -2.938 2.957 -1.148; H -1.994 -4.866 2.763; H -0.484 -4.902 3.697; H -0.440 -4.530 1.960; H 0.241 -1.262 3.781; H 0.915 -2.446 2.637; H 0.721 -2.875 4.359; H -2.030 -1.733 4.908; H -1.519 -3.383 5.332; H -3.016 -3.129 4.405; H -2.270 -4.580 0.446; H -1.995 -3.305 -0.765; H -3.549 -4.175 -0.724; H -4.756 -2.084 -0.690; H -3.300 -1.060 -0.620; H -4.579 -0.886 0.615; H -5.219 -3.751 1.147; H -4.848 -2.611 2.459; H -3.990 -4.170 2.360; H -0.740 3.770 4.278; H -1.050 2.737 2.859; H -0.144 4.255 2.673; H 0.185 1.878 5.513; H 1.555 0.912 4.910; H -0.048 0.766 4.145; H 2.201 4.474 3.760; H 2.947 3.073 4.573; H 1.556 3.898 5.312; H 3.446 1.566 -0.386; H 3.402 3.180 -1.141; H 1.901 2.243 -0.939; H 4.693 2.644 1.568; H 3.992 4.025 2.448; H 4.551 4.228 0.773; H 2.326 5.092 -0.052; H 1.752 5.039 1.630; H 0.819 4.231 0.347; H 5.129 -1.730 -1.860; H 4.450 -0.173 -1.324; H 5.327 -0.279 -2.869; H 2.724 -2.278 -4.735; H 4.354 -1.573 -4.817; H 4.063 -3.016 -3.820; H 3.507 0.663 -4.192; H 2.519 0.916 -2.728; H 1.846 0.032 -4.122; H 3.668 -3.607 1.194; H 2.767 -2.072 1.113; H 4.300 -2.251 0.230; H 4.433 -3.904 -1.755; H 2.965 -4.738 -2.332; H 3.698 -5.193 -0.778; H 0.799 -4.570 -0.957; H 0.651 -3.361 0.343; H 1.652 -4.821 0.585; H -2.730 2.988 -4.817; H -4.171 2.278 -4.042; H -3.508 1.554 -5.523; H -4.004 0.012 -2.805; H -3.443 -0.676 -4.347; H -2.479 -0.904 -2.865; H -1.459 0.123 -5.495; H -0.584 1.595 -5.002; H -0.403 0.094 -4.061; H -4.064 1.208 -0.440; H -4.790 1.997 -1.862; H -4.916 2.761 -0.261; H -2.051 2.334 0.770; H -3.015 3.833 0.845; H -1.385 3.852 0.135; H -3.731 4.171 -2.817; H -2.346 4.911 -1.975; H -3.947 4.882 -1.202; H -1.944 0.245 3.294; H -3.578 -0.453 3.229; H -2.948 0.474 1.847; H 2.502 -0.320 2.943; H 3.746 0.917 3.240; H 3.568 0.203 1.620; H -0.351 -2.636 -2.251; H 0.325 -1.849 -3.695; H 0.791 -3.514 -3.292; H 0.621 2.524 -3.013; H 0.083 3.721 -1.811; H -0.562 3.771 -3.466"}}}, "run_times": ["r²SCAN single point on a molecule, to choose its spin, in VASP, 3 runs (129 atoms): 218 to 468 s each on 32 vCPUs (AMD EPYC, Intel Xeon).", "rev-vdW-DF2 relaxation of a crystal and its cell in VASP (258 atoms): 1,635 s on 32 vCPUs (AMD EPYC).", "single points on a crystal, up to r²SCAN+rVV10, in VASP (258 atoms): 2,857 s on 32 vCPUs (Intel Xeon).", "single points on a crystal, up to PBE0, in VASP (258 atoms): 27,652 s on 32 vCPUs (AMD EPYC).", "rev-vdW-DF2 single point on a molecule in its crystal's shape, in VASP (129 atoms): 1,229 s on 32 vCPUs (AMD EPYC).", "a search of a molecule's shapes, with the learned potential OrbMol-v2 (129 atoms): 694 s on 8 vCPUs (Intel Xeon).", "rev-vdW-DF2 relaxation of a molecule in VASP, 2 runs (129 atoms): 4,354 to 5,176 s each on 32 vCPUs (AMD EPYC).", "single points on a molecule, up to r²SCAN+rVV10, in VASP (129 atoms): 2,480 s on 32 vCPUs (AMD EPYC).", "single points on a molecule, up to PBE0, in VASP (129 atoms): 4,369 s on 32 vCPUs (AMD EPYC)."]}